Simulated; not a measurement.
{"formula": "Fr2MnF6", "space_group": "Fm-3m", "property": "effective masses", "method": {"name": "r²SCAN+U without spin–orbit coupling or phonons, as the bare bands' conductivity masses, averaged over each edge's carriers at 300 K", "program": "The DFT code and BoltzTraP2 26.3.1"}, "notes": ["The distance to the next band is the least at one k-point, among the states within 0.1 eV of the edge.", "A density-of-states mass is that of one band with both spins which would hold as many carriers.", "Spin–orbit coupling on its heavy atoms can change the masses markedly.", "The moments are held in their order, which a real crystal may have lost at 300 K. Another order, even of nearly the same energy, can halve or double a heavy mass.", "These masses can depend strongly on the U, and with the same U two codes differed by a quarter in one of our tests. Real carriers in such a crystal may hop as small polarons, which are left out.", "The remaining notes are on the crystal's structure and ground state.", "Nearly all the compounds of Fr from which the hull is built are copies of like elements' compounds, so a missing competing phase is likelier than usual.", "In our tests on five chlorides and bromides, the gap in r²SCAN with a U was up to 1.5 eV too narrow. We have tested no fluoride, whose gap may be several eV too narrow.", "With spin–orbit coupling a gap in r²SCAN+U is usually too narrow, so it needn't be nearer the real one than the gap without.", "r²SCAN+U can choose the wrong magnetic order, or give one to a crystal that really has none."], "caution": "Some of these results are doubtful; see the notes after them.", "structure": {"cell": {"a": 9.151}, "sites": [["Fr", "8c", 0.25, 0.25, 0.25], ["Mn", "4a", 0, 0, 0], ["F", "24e", 0.1985, 0, 0]], "relaxed_in": "r²SCAN+U (U = 1.7 eV on Mn)", "starting_structure": "a guess, made by putting other elements into another crystal's structure, with its cell estimated from like compounds, by learned potentials and a fit to DFT's volumes"}, "values": {"electron_mass_mₑ": 9.7, "electron_density_of_states_mass_mₑ": 7.8, "effective_density_of_conduction_states_at_300_K_per_cm3": 5.5e+20, "conduction_bottom_at": "X", "distance_to_the_next_conduction_band_of_its_spin_eV": 0.02, "distance_to_the_conduction_bottom_of_the_other_spin_eV": 0.67, "hole_mass_mₑ": 4.1, "hole_density_of_states_mass_mₑ": 4.9, "effective_density_of_valence_states_at_300_K_per_cm3": 2.7e+20, "valence_top_at": "Γ", "distance_to_the_next_valence_band_of_its_spin_eV": 0.0, "distance_to_the_valence_top_of_the_other_spin_eV": 0.5}, "ground_state": {"method": "r²SCAN+U", "program": "dft", "energy_above_hull_meV_per_atom": 0, "magnetic_order": "ferromagnetic", "kind_of_order_is_decided_in_this_method": false}, "notes_on_the_results": {"notes": ["Three bands of one spin meet at the valence top, to within 5 meV.", "The remaining notes are on the crystal's structure and ground state.", "The magnetic order is undecided, since the lowest states are too close to rank with confidence.", "The gap depends on the order: in r²SCAN+U and on the same k-points, another state, with opposed spins and no net moment, has a gap that is 0.12 eV wider."], "on_the_method": {"known_error": "We have no test on magnets or on bands as narrow as its electrons' and holes', whose masses depend strongly on the functional and the U, and whose real carriers often hop as small polarons."}}, "run_times": {"this_property": ["r²SCAN+U single point with band energies (9 atoms, 6×6×6 k-mesh, bands at 20 k-points, spin-polarised): 15 s on 4 vCPUs (AMD EPYC).", "r²SCAN+U single point with band energies, 3 runs (9 atoms, 6×6×6 k-mesh, spin-polarised): from 9 s (bands at 103 k-points) to 18 s (bands at 320 k-points) on 16 vCPUs (AMD EPYC), summing to 44 s.", "BoltzTraP2, band interpolation and Boltzmann transport (9 atoms, 5 bands, 83 irreducible k-points): 4 s on 4 vCPUs (AMD EPYC).", "Together these used 13 vCPU-minutes."]}}